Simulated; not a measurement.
{"material": "Ge/Si₀.₉₆₈₇₅Ge₀.₀₃₁₂₅ on Si₀.₂₅Ge₀.₇₅(110)", "family": "junctions of silicon, germanium and tin", "design": {"substrate": "Si0.25Ge0.75", "face": "110", "first": "Ge", "second": "Si0.96875Ge0.03125"}, "junction": "Ge/Si₀.₉₆₈₇₅Ge₀.₀₃₁₂₅ on Si₀.₂₅Ge₀.₇₅(110)", "substrate": "Si0.25Ge0.75", "face": "110", "method": "VASP. Each layer is strained to the substrate's lattice and relaxed in r²SCAN+rVV10. Its band edges are HSE06's, plus the shift that spin–orbit coupling gives the valence edge in r²SCAN. A superlattice of the two, relaxed in r²SCAN, lines them up. An alloy's conduction edge is the centre of its lowest unfolded valley. Its valence edge comes from the centre of its cell's three top levels, split again by the standard three-band formula, with its parents' calculated splitting under this strain and the cell's own strength of spin–orbit coupling.", "check_against_measurements": {"summary": "Against 19 measured junctions on (001), the barrier for holes missed by 0.10 eV on average, which passed narrowly. Most were measured by only one laboratory each, 17 have pure silicon as one side, and only three differ in tin, by up to 10%. The four barriers for electrons all join silicon to alloys with at most 35% germanium, so those in germanium-rich or tin alloys are unchecked, as are junctions of germanium with its tin alloys, the (110) face and the gaps.", "properties": {"barrier for holes": {"bar": "met", "least_change_taken_as_resolved": "0.2 eV"}, "barrier for electrons": {"bar": "missed, with only four measured junctions against the six needed, though those were 0.05 eV off on average", "least_change_taken_as_resolved": "0.2 eV"}}}, "limits": "The atoms are at rest and the interfaces abrupt. Each layer is taken as coherent and uniform, whether or not it could be grown so. This method's gaps are mostly too small, by up to about 0.3 eV in cubic III–V compounds, 0.5 in cubic II–VI ones and 0.9 in ZnO, so it can close a narrow gap that is really open. Against the centre of the top levels in cells of 256 atoms, in r²SCAN without spin–orbit coupling, an alloy's valence edge was mostly within 0.04 eV, but up to 0.12 too low in alloys of very unlike anions, whose highest, partly localised level lay up to 0.18 above it. The small cell also mixes the valleys, so the conduction edge can lie 0.3 eV above the cell's lowest level, and is then uncertain by about 0.1.", "definition": "A barrier is the step in energy that a carrier meets in passing from the first layer into the second, as the mean of the superlattice's two interfaces. For electrons it is the second layer's conduction edge less the first's, and for holes the first layer's valence edge less the second's.", "barriers_eV": {"HSE06": {"electrons": -0.412, "holes": 0.573}, "HSE06 with spin–orbit coupling": {"electrons": -0.412, "holes": 0.664}}, "alignment_as_calculated": "of type II, with electrons in the second layer and holes in the first, whose edges lie 0.23 eV apart", "first_layer": {"material": "Ge", "cell": "four atoms", "unstrained_a_by_Vegards_law_A": 5.65, "mean_strain_in_plane_percent": -0.96, "strain_along_growth_axis_percent": 0.44, "mean_tensile_stress_in_plane_GPa": -1.8, "mean_bond_lengths_A": {"Ge–Ge": 2.435}, "band_gap_eV": {"HSE06": 0.739, "HSE06 with spin–orbit coupling": 0.646}, "HSE06_valleys_above_conduction_edge_eV": {"L": [0.16, 0.16, -0.0, -0.0], "Δ": [0.27, 0.27, 0.18], "Γ": [0.26], "X": [0.47, 0.47, 0.29]}, "r2SCAN_splitting_of_top_two_valence_bands_eV": 0.071, "structure_before_relaxing": {"cell_A": [[3.957, 0.0, 0.0], [0.0, 5.596, 0.0], [0.0, 0.0, 4.018]], "symbols": ["Ge", "Ge", "Ge", "Ge"], "positions_A": [[0.0, 0.0, 1.005], [0.0, 1.399, 3.014], [1.978, 2.798, 3.014], [1.978, 4.197, 1.005]]}, "structure_after_relaxing": {"cell_A": [[3.957, 0.0, 0.0], [0.0, 5.596, 0.0], [0.0, 0.0, 4.013]], "symbols": ["Ge", "Ge", "Ge", "Ge"], "positions_A": [[0.0, 0.005, 1.003], [-0.0, 1.394, 3.01], [1.978, 2.803, 3.01], [1.978, 4.192, 1.003]]}}, "second_layer": {"material": "Si0.96875Ge0.03125", "cell": "one special quasirandom structure of 32 atoms", "unstrained_a_by_Vegards_law_A": 5.439, "mean_strain_in_plane_percent": 2.89, "strain_along_growth_axis_percent": -1.25, "mean_tensile_stress_in_plane_GPa": 6.0, "mean_bond_lengths_A": {"Si–Ge": 2.423, "Si–Si": 2.389}, "band_gap_eV": {"HSE06": 0.899, "HSE06 with spin–orbit coupling": 0.897}, "HSE06_valleys_above_conduction_edge_eV": {"Δ": [0.0, 0.0, 0.07], "X": [0.14, 0.14, 0.02], "L": [0.64, 0.64, 1.03, 1.03], "Γ": [1.86]}, "splitting_of_top_two_valence_bands_from_its_parents_under_this_strain_eV": 0.346, "small_cells_own_highest_level_above_the_valence_edge_eV": -0.007, "structure_before_relaxing": {"cell_A": [[7.914, 0.0, 0.0], [0.0, 11.192, 0.0], [0.0, 0.0, 7.562]], "symbols": ["Si", "Si", "Si", "Si", "Si", "Si", "Si", "Si", "Si", "Si", "Si", "Si", "Si", "Si", "Si", "Si", "Si", "Si", "Si", "Si", "Si", "Si", "Si", "Si", "Si", "Si", "Si", "Si", "Si", "Ge", "Si", "Si"], "positions_A": [[0.0, 0.0, 0.945], [0.0, 1.399, 2.836], [1.978, 2.798, 2.836], [1.978, 4.197, 0.945], [0.0, 0.0, 4.726], [0.0, 1.399, 6.616], [1.978, 2.798, 6.616], [1.978, 4.197, 4.726], [0.0, 5.596, 0.945], [0.0, 6.995, 2.836], [1.978, 8.394, 2.836], [1.978, 9.793, 0.945], [0.0, 5.596, 4.726], [0.0, 6.995, 6.616], [1.978, 8.394, 6.616], [1.978, 9.793, 4.726], [3.957, 0.0, 0.945], [3.957, 1.399, 2.836], [5.935, 2.798, 2.836], [5.935, 4.197, 0.945], [3.957, 0.0, 4.726], [3.957, 1.399, 6.616], [5.935, 2.798, 6.616], [5.935, 4.197, 4.726], [3.957, 5.596, 0.945], [3.957, 6.995, 2.836], [5.935, 8.394, 2.836], [5.935, 9.793, 0.945], [3.957, 5.596, 4.726], [3.957, 6.995, 6.616], [5.935, 8.394, 6.616], [5.935, 9.793, 4.726]]}, "structure_after_relaxing": {"cell_A": [[7.914, 0.0, 0.0], [0.0, 11.192, 0.0], [0.0, 0.0, 7.596]], "symbols": ["Si", "Si", "Si", "Si", "Si", "Si", "Si", "Si", "Si", "Si", "Si", "Si", "Si", "Si", "Si", "Si", "Si", "Si", "Si", "Si", "Si", "Si", "Si", "Si", "Si", "Si", "Si", "Si", "Si", "Ge", "Si", "Si"], "positions_A": [[0.0, -0.007, 0.954], [0.0, 1.413, 2.848], [1.975, 2.781, 2.848], [1.976, 4.204, 0.953], [0.0, -0.007, 4.743], [0.0, 1.411, 6.646], [1.979, 2.785, 6.646], [1.976, 4.204, 4.744], [0.0, 5.584, 0.95], [0.0, 7.007, 2.848], [1.978, 8.38, 2.848], [1.974, 9.81, 0.954], [0.0, 5.584, 4.747], [-0.0, 7.009, 6.646], [1.953, 8.403, 6.646], [1.974, 9.81, 4.743], [3.957, -0.013, 0.949], [3.957, 1.41, 2.848], [5.939, 2.78, 2.848], [5.938, 4.204, 0.953], [3.957, -0.013, 4.748], [3.957, 1.411, 6.646], [5.935, 2.785, 6.646], [5.938, 4.204, 4.744], [3.957, 5.564, 0.972], [3.957, 7.004, 2.848], [5.936, 8.38, 2.848], [5.94, 9.81, 0.954], [3.957, 5.564, 4.725], [3.957, 7.012, 6.646], [5.961, 8.403, 6.646], [5.94, 9.81, 4.743]]}}, "superlattice_before_relaxing": {"cell_A": [[7.914, 0.0, 0.0], [0.0, 11.192, 0.0], [0.0, 0.0, 31.243]], "symbols": ["Ge", "Ge", "Ge", "Ge", "Ge", "Ge", "Ge", "Ge", "Ge", "Ge", "Ge", "Ge", "Ge", "Ge", "Ge", "Ge", "Ge", "Ge", "Ge", "Ge", "Ge", "Ge", "Ge", "Ge", "Ge", "Ge", "Ge", "Ge", "Ge", "Ge", "Ge", "Ge", "Ge", "Ge", "Ge", "Ge", "Ge", "Ge", "Ge", "Ge", "Ge", "Ge", "Ge", "Ge", "Ge", "Ge", "Ge", "Ge", "Ge", "Ge", "Ge", "Ge", "Ge", "Ge", "Ge", "Ge", "Ge", "Ge", "Ge", "Ge", "Ge", "Ge", "Ge", "Ge", "Si", "Si", "Si", "Si", "Si", "Si", "Si", "Si", "Si", "Si", "Si", "Si", "Si", "Si", "Si", "Si", "Si", "Si", "Si", "Si", "Si", "Si", "Si", "Si", "Si", "Si", "Si", "Si", "Si", "Ge", "Si", "Si", "Si", "Si", "Si", "Si", "Si", "Si", "Si", "Si", "Si", "Si", "Si", "Si", "Si", "Si", "Si", "Si", "Si", "Si", "Si", "Si", "Si", "Si", "Si", "Si", "Si", "Si", "Si", "Si", "Si", "Ge", "Si", "Si"], "positions_A": [[0.0, 0.005, 1.003], [0.0, 1.394, 3.01], [1.978, 2.803, 3.01], [1.978, 4.192, 1.003], [0.0, 0.005, 5.016], [0.0, 1.394, 7.022], [1.978, 2.803, 7.022], [1.978, 4.192, 5.016], [0.0, 0.005, 9.029], [0.0, 1.394, 11.035], [1.978, 2.803, 11.035], [1.978, 4.192, 9.029], [0.0, 0.005, 13.042], [0.0, 1.394, 15.048], [1.978, 2.803, 15.048], [1.978, 4.192, 13.042], [0.0, 5.601, 1.003], [0.0, 6.99, 3.01], [1.978, 8.399, 3.01], [1.978, 9.788, 1.003], [0.0, 5.601, 5.016], [0.0, 6.99, 7.022], [1.978, 8.399, 7.022], [1.978, 9.788, 5.016], [0.0, 5.601, 9.029], [0.0, 6.99, 11.035], [1.978, 8.399, 11.035], [1.978, 9.788, 9.029], [0.0, 5.601, 13.042], [0.0, 6.99, 15.048], [1.978, 8.399, 15.048], [1.978, 9.788, 13.042], [3.957, 0.005, 1.003], [3.957, 1.394, 3.01], [5.935, 2.803, 3.01], [5.935, 4.192, 1.003], [3.957, 0.005, 5.016], [3.957, 1.394, 7.022], [5.935, 2.803, 7.022], [5.935, 4.192, 5.016], [3.957, 0.005, 9.029], [3.957, 1.394, 11.035], [5.935, 2.803, 11.035], [5.935, 4.192, 9.029], [3.957, 0.005, 13.042], [3.957, 1.394, 15.048], [5.935, 2.803, 15.048], [5.935, 4.192, 13.042], [3.957, 5.601, 1.003], [3.957, 6.99, 3.01], [5.935, 8.399, 3.01], [5.935, 9.788, 1.003], [3.957, 5.601, 5.016], [3.957, 6.99, 7.022], [5.935, 8.399, 7.022], [5.935, 9.788, 5.016], [3.957, 5.601, 9.029], [3.957, 6.99, 11.035], [5.935, 8.399, 11.035], [5.935, 9.788, 9.029], [3.957, 5.601, 13.042], [3.957, 6.99, 15.048], [5.935, 8.399, 15.048], [5.935, 9.788, 13.042], [0.0, 11.185, 17.005], [0.0, 1.413, 18.9], [1.975, 2.781, 18.9], [1.976, 4.204, 17.004], [0.0, 11.185, 20.794], [0.0, 1.411, 22.697], [1.979, 2.785, 22.697], [1.976, 4.204, 20.795], [0.0, 5.584, 17.001], [0.0, 7.007, 18.9], [1.978, 8.38, 18.9], [1.974, 9.81, 17.005], [0.0, 5.584, 20.798], [0.0, 7.009, 22.697], [1.953, 8.403, 22.697], [1.974, 9.81, 20.794], [3.957, 11.179, 17.0], [3.957, 1.41, 18.9], [5.939, 2.78, 18.9], [5.938, 4.204, 17.004], [3.957, 11.179, 20.799], [3.957, 1.411, 22.697], [5.935, 2.785, 22.697], [5.938, 4.204, 20.795], [3.957, 5.564, 17.023], [3.957, 7.004, 18.9], [5.936, 8.38, 18.9], [5.94, 9.81, 17.005], [3.957, 5.564, 20.776], [3.957, 7.012, 22.698], [5.961, 8.403, 22.697], [5.94, 9.81, 20.794], [0.0, 11.185, 24.601], [0.0, 1.413, 26.495], [1.975, 2.781, 26.495], [1.976, 4.204, 24.6], [0.0, 11.185, 28.39], [0.0, 1.411, 30.293], [1.979, 2.785, 30.293], [1.976, 4.204, 28.391], [0.0, 5.584, 24.597], [0.0, 7.007, 26.495], [1.978, 8.38, 26.495], [1.974, 9.81, 24.601], [0.0, 5.584, 28.394], [0.0, 7.009, 30.293], [1.953, 8.403, 30.293], [1.974, 9.81, 28.39], [3.957, 11.179, 24.596], [3.957, 1.41, 26.495], [5.939, 2.78, 26.495], [5.938, 4.204, 24.6], [3.957, 11.179, 28.394], [3.957, 1.411, 30.293], [5.935, 2.785, 30.293], [5.938, 4.204, 28.391], [3.957, 5.564, 24.619], [3.957, 7.004, 26.495], [5.936, 8.38, 26.495], [5.94, 9.81, 24.601], [3.957, 5.564, 28.372], [3.957, 7.012, 30.293], [5.961, 8.403, 30.293], [5.94, 9.81, 28.39]]}, "superlattice_after_relaxing": {"cell_A": [[7.914, 0.0, 0.0], [0.0, 11.192, 0.0], [0.0, 0.0, 31.243]], "symbols": ["Ge", "Ge", "Ge", "Ge", "Ge", "Ge", "Ge", "Ge", "Ge", "Ge", "Ge", "Ge", "Ge", "Ge", "Ge", "Ge", "Ge", "Ge", "Ge", "Ge", "Ge", "Ge", "Ge", "Ge", "Ge", "Ge", "Ge", "Ge", "Ge", "Ge", "Ge", "Ge", "Ge", "Ge", "Ge", "Ge", "Ge", "Ge", "Ge", "Ge", "Ge", "Ge", "Ge", "Ge", "Ge", "Ge", "Ge", "Ge", "Ge", "Ge", "Ge", "Ge", "Ge", "Ge", "Ge", "Ge", "Ge", "Ge", "Ge", "Ge", "Ge", "Ge", "Ge", "Ge", "Si", "Si", "Si", "Si", "Si", "Si", "Si", "Si", "Si", "Si", "Si", "Si", "Si", "Si", "Si", "Si", "Si", "Si", "Si", "Si", "Si", "Si", "Si", "Si", "Si", "Si", "Si", "Si", "Si", "Ge", "Si", "Si", "Si", "Si", "Si", "Si", "Si", "Si", "Si", "Si", "Si", "Si", "Si", "Si", "Si", "Si", "Si", "Si", "Si", "Si", "Si", "Si", "Si", "Si", "Si", "Si", "Si", "Si", "Si", "Si", "Si", "Ge", "Si", "Si"], "positions_A": [[0.0, 0.031, 0.972], [0.0, 1.389, 3.004], [1.977, 2.806, 2.999], [1.974, 4.17, 0.97], [0.0, 0.003, 5.012], [0.0, 1.391, 7.022], [1.978, 2.804, 7.021], [1.979, 4.191, 5.011], [-0.0, 0.006, 9.034], [-0.0, 1.391, 11.046], [1.978, 2.804, 11.046], [1.978, 4.189, 9.033], [-0.0, 0.01, 13.06], [-0.0, 1.378, 15.088], [1.978, 2.816, 15.088], [1.978, 4.185, 13.06], [0.0, 5.617, 0.965], [0.0, 6.984, 2.994], [1.978, 8.405, 2.994], [1.973, 9.782, 0.97], [0.0, 5.603, 5.009], [0.0, 6.988, 7.021], [1.979, 8.4, 7.022], [1.979, 9.784, 5.01], [-0.0, 5.602, 9.033], [-0.0, 6.987, 11.046], [1.979, 8.401, 11.046], [1.978, 9.786, 9.033], [-0.0, 5.605, 13.061], [-0.0, 6.975, 15.088], [1.979, 8.412, 15.088], [1.978, 9.782, 13.061], [3.957, 0.021, 0.964], [3.957, 1.388, 2.994], [5.937, 2.806, 2.999], [5.94, 4.17, 0.97], [3.957, 0.006, 5.009], [3.957, 1.392, 7.02], [5.936, 2.804, 7.021], [5.935, 4.191, 5.011], [3.957, 0.006, 9.033], [3.957, 1.391, 11.046], [5.936, 2.804, 11.046], [5.936, 4.189, 9.034], [3.957, 0.01, 13.061], [3.957, 1.378, 15.089], [5.936, 2.816, 15.088], [5.935, 4.185, 13.06], [3.957, 5.593, 0.998], [3.957, 6.984, 3.005], [5.936, 8.405, 2.994], [5.941, 9.782, 0.97], [3.957, 5.605, 5.018], [3.957, 6.989, 7.027], [5.935, 8.4, 7.022], [5.935, 9.784, 5.01], [3.957, 5.601, 9.035], [3.957, 6.987, 11.046], [5.935, 8.401, 11.046], [5.936, 9.786, 9.033], [3.957, 5.605, 13.058], [3.957, 6.975, 15.083], [5.935, 8.412, 15.088], [5.936, 9.782, 13.061], [-0.0, 11.16, 17.035], [-0.0, 1.417, 18.902], [1.977, 2.777, 18.905], [1.979, 4.225, 17.036], [-0.0, 11.188, 20.795], [-0.0, 1.413, 22.696], [1.979, 2.785, 22.697], [1.975, 4.204, 20.796], [-0.0, 5.568, 17.037], [-0.0, 7.012, 18.91], [1.978, 8.376, 18.911], [1.979, 9.819, 17.037], [-0.0, 5.583, 20.801], [-0.0, 7.01, 22.696], [1.952, 8.403, 22.696], [1.974, 9.814, 20.797], [3.957, 11.162, 17.038], [3.957, 1.416, 18.91], [5.937, 2.777, 18.905], [5.935, 4.225, 17.036], [3.957, 11.18, 20.802], [3.957, 1.412, 22.697], [5.935, 2.785, 22.697], [5.939, 4.204, 20.796], [3.957, 5.568, 17.03], [3.957, 7.011, 18.901], [5.936, 8.376, 18.911], [5.935, 9.819, 17.037], [3.957, 5.561, 20.77], [3.957, 7.012, 22.691], [5.962, 8.403, 22.696], [5.94, 9.814, 20.797], [0.0, 11.185, 24.596], [0.0, 1.414, 26.488], [1.975, 2.78, 26.488], [1.976, 4.205, 24.596], [0.0, 11.181, 28.376], [0.0, 1.428, 30.256], [1.979, 2.771, 30.256], [1.976, 4.21, 28.377], [0.0, 5.584, 24.593], [0.0, 7.009, 26.488], [1.978, 8.38, 26.488], [1.974, 9.812, 24.596], [0.0, 5.58, 28.38], [0.0, 7.024, 30.256], [1.952, 8.39, 30.258], [1.974, 9.816, 28.377], [3.957, 11.179, 24.592], [3.957, 1.412, 26.488], [5.939, 2.78, 26.488], [5.938, 4.205, 24.596], [3.957, 11.175, 28.381], [3.957, 1.427, 30.255], [5.936, 2.771, 30.256], [5.938, 4.21, 28.377], [3.957, 5.564, 24.614], [3.957, 7.006, 26.488], [5.936, 8.38, 26.488], [5.939, 9.812, 24.596], [3.957, 5.559, 28.359], [3.957, 7.027, 30.26], [5.962, 8.39, 30.258], [5.94, 9.816, 28.377]]}, "run_times": ["r²SCAN+rVV10 relaxation of a strained layer in VASP, 2 runs (4 to 32 atoms): 127 to 773 s each on 16 vCPUs (AMD EPYC, Intel Xeon).", "r²SCAN and HSE06 levels of a strained layer in VASP, 2 runs (4 to 32 atoms): 254 to 581 s each on 16 vCPUs (AMD EPYC).", "r²SCAN levels of a strained layer, without and with spin–orbit coupling, in VASP, 2 runs (4 to 32 atoms): 65 to 240 s each on 16 vCPUs (AMD EPYC, Intel Xeon).", "r²SCAN relaxation of the superlattice in VASP (128 atoms): 2,120 s on 60 vCPUs (Intel Xeon)."]}